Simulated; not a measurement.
{"formula": "Cs2LiInF6", "space_group": "Fm-3m", "property": "band gap", "method": {"name": "HSE06, without phonons or spin–orbit coupling, but for the values that name the coupling", "program": "dft"}, "notes": ["HSE06's band edges were sought on its k-mesh, at points where the ground state's bands lie at or near their edges, and where its own levels pointed to a narrower gap. So a place that symmetry doesn't fix is usually taken from those bands, and is only rough.", "Coordinates of k are in the reciprocal axes of the conventional cell."], "values": {"band_gap_eV": 7.71, "gap_type": "indirect, but nearly direct", "valence_top_at": "near k = (0.44, 0.44, 0.05)", "conduction_bottom_at": "Γ", "least_direct_gap_eV": 7.73, "least_direct_gap_at": "Γ", "band_gap_with_spin_orbit_eV": 7.64}, "structure": {"cell": {"a": 8.688}, "sites": [["Cs", "8c", 0.25, 0.25, 0.25], ["Li", "4a", 0, 0, 0], ["In", "4b", 0.5, 0.5, 0.5], ["F", "24e", 0.2578, 0, 0]], "relaxed_in": "r²SCAN", "starting_structure": "a calculated one from the Materials Project"}, "ground_state": {"method": "r²SCAN", "program": "dft", "energy_above_hull_meV_per_atom": 24, "band_gap_eV": 6.4, "magnetic_order": "none"}, "notes_on_the_results": {"notes": ["The gap with spin–orbit coupling is HSE06's, less the 0.07 eV that the coupling takes from the gap in r²SCAN on this structure.", "In r²SCAN the coupling makes the gap direct."], "on_the_method": {"known_error": "In our tests on 19 halides to which it gave over 6 eV, HSE06 was 2 eV narrower than the measured gap on average."}}, "run_times": {"this_property": ["HSE06 single point with band energies (10 atoms, 3×3×3 k-mesh, bands at 4 k-points): 5 s on 16 vCPUs (AMD EPYC).", "r²SCAN+SOC single point with band energies (10 atoms, 4×4×4 k-mesh, with a search for the band edges over many further k-points): 8 s on 16 vCPUs (Intel Xeon).", "Together these used 3.5 vCPU-minutes.", "Of these, the runs added for a study of the band edges with spin–orbit coupling (methods run: r²SCAN+SOC) used 2.1 vCPU-minutes.", "A calculation may also rest on runs that weren't added for it."]}}